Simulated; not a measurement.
{"formula": "LaNbO4", "space_group": "Cmc2_1", "property": "Pockels effect", "method": {"name": "r²SCAN perturbation theory for χ⁽²⁾, the Raman tensors, the Born charges and the vibrations at Γ, in a clamped cell at 0 K and at low optical frequency", "program": "The DFT code, with our own scripts for combining those by Veithen, Gonze and Ghosez's formula", "known_error": "The error of these figures isn't known, since our tests against measurement counted no such run."}, "notes": ["The remaining notes are on the crystal's structure and ground state.", "In a wide-gap oxide of Ti, V, Nb, Ta, Mo or W, the gap in r²SCAN is typically 0 to 15% below the measured edge of absorption, by our tests."], "caution": "The crystal's structure or ground state is in some doubt; see the notes after the results.", "structure": {"cell": {"a": 3.947, "b": 14.639, "c": 5.682}, "sites": [["La", "4a", 0, 0.1702, 0], ["Nb", "4a", 0, 0.4148, 0.0497], ["O", "4a", 0, 0.0861, 0.5923], ["O", "4a", 0, 0.2998, 0.2585], ["O", "4a", 0, 0.3377, 0.7868], ["O", "4a", 0, 0.4682, 0.4037]], "relaxed_in": "r²SCAN", "starting_structure": "a calculated one from the Alexandria database"}, "values": {"largest_r_pm_per_V": null, "largest_n3r_pm_per_V": null, "largest_n3r_over_the_permittivity_along_the_field_pm_per_V": null}, "ground_state": {"method": "r²SCAN", "program": "dft", "energy_above_hull_meV_per_atom": 33, "magnetic_order": "none"}, "notes_on_the_results": {"notes": ["This run failed a check, so its figures are only in these notes, as calculated, and aren't given as values. The clamped permittivity, which follows the same vibrations, rests on a polar vibration so soft, at 44 cm⁻¹, that a small error in the forces would change it by more than a fifth. That vibration's kinetic energy is 59% Nb and 34% O.", "The electrons' response keeps r²SCAN's own gap, which is about 3.5 eV on its k-mesh, though a mesh can miss the band edges. The cell is clamped, as above its acoustic resonances, so the part that a piezoelectric strain adds is left out.", "r in pm/V, with its electrons' and its ions' parts in brackets, and x, y and z along a, b and c: r₅₁ = −188 (−0.80, −187), r₃₃ = −12.3 (−1.54, −10.8), r₁₃ = −5.69 (−0.73, −4.96), r₄₂ = −5.56 (−0.47, −5.09), r₂₃ = −4.32 (−0.46, −3.86), and symmetry gives the rest.", "The largest coefficient for any polarisation of the light and direction of the field is 188 pm/V, for light polarised at θ = 45° from z and φ = 0° from x, and a field at θ = 87° from z and φ = 0° from x. The clamped permittivity along that field is 620.", "Of that coefficient, taken as positive, the electrons give +0.85 pm/V and the ions +188. The ions' largest part comes from the vibration at 44 cm⁻¹ (+183 pm/V, with its kinetic energy 59% on Nb and 34% on O). An assumed error of 0.06 eV/Å² in the force constants could change the largest r by about 43.7 pm/V.", "The electrons' refractive index n at low frequency is 2.296 for light polarised along a, 2.213 along b and 2.202 along c. A field E changes the refractive index n by −n³rE/2.", "The product n³r reaches 2144 pm/V, for about the same light and field as r.", "The ratio of n³r to the clamped permittivity along the field reaches 10.6 pm/V, for light polarised at θ = 44° from z and φ = 0° from x, and a field at θ = 10° from z and φ = 0° from x. There n is 2.246, the clamped permittivity is 43.2, and r is 40.5 pm/V, of which the electrons give +1.26 pm/V and the ions +39.2. The ions' largest part comes from the vibration at 44 cm⁻¹ (+30.6 pm/V, with its kinetic energy 59% on Nb and 34% on O). An assumed error of 0.06 eV/Å² in the force constants could change the r in the largest n³r over the permittivity by about 7.43 pm/V.", "The remaining notes are on the crystal's structure and ground state.", "The crystal lies 33 meV per atom above another structure of this formula, a measured one (COD 1525401) in space group C2/c."]}, "run_times": {"this_property": ["r²SCAN DFPT Raman tensors and χ⁽²⁾ with their ground state (12 atoms, 48 k-points, 486-point k-mesh for the density and further k-points of its own for the field's response): 2.1 min on 16 vCPUs (Intel Xeon).", "r²SCAN DFPT Γ-point phonons, permittivity and Born charges with their ground state (12 atoms, 60 k-points, further k-points of its own for the field's response): 33 s on 16 vCPUs (Intel Xeon).", "r²SCAN DFPT Γ-point phonons with their ground state (12 atoms, 216 k-points): 54 s on 16 vCPUs (Intel Xeon).", "Together these used 57 vCPU-minutes."]}}